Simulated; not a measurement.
{"formula": "NaPtO(SO4)", "space_group": "C2/c", "property": "band gap", "method": {"name": "HSE06, without phonons or spin–orbit coupling", "program": "dft", "known_error": "We have no test on such magnets, and in our tests on 44 magnetic insulators of 3d metals HSE06 missed the measured gap by 0.7 eV on average."}, "notes": ["Whether the gap is direct is judged in the zone of the magnetic cell, which is twice as large as the crystal's primitive cell and folds its bands.", "HSE06 with spin–orbit coupling isn't set up here for magnets.", "Spin–orbit coupling, which is left out, may change this gap.", "The remaining notes are on the crystal's structure and ground state.", "r²SCAN can choose the wrong magnetic order, or give one to a crystal that really has none."], "caution": "Some of these results are doubtful; see the notes after them.", "structure": {"cell": {"a": 7.348, "b": 8.85, "c": 6.609, "beta": 97.51}, "sites": [["Na", "4e", 0, 0.3717, 0.25], ["Pt", "4a", 0, 0, 0], ["S", "4e", 0, 0.7188, 0.25], ["O", "4e", 0, 0.1046, 0.25], ["O", "8f", 0.104, 0.3722, 0.9074], ["O", "8f", 0.1313, 0.1768, 0.6545]], "relaxed_in": "r²SCAN", "starting_structure": "a calculated one from the Alexandria database"}, "values": {"band_gap_eV": 1.49, "gap_type": "direct", "least_direct_gap_eV": 1.49, "band_gap_with_spin_orbit_eV": null, "sizes_of_the_largest_moments_within_atomic_spheres_μB": {"Pt": 0.29}}, "ground_state": {"method": "r²SCAN", "program": "dft", "energy_above_hull_meV_per_atom": 73, "band_gap_eV": 0.31, "magnetic_order": "antiferromagnetic"}, "notes_on_the_results": {"notes": ["HSE06 can hold up moments and open a false gap in a compound of a 4d or 5d metal that is really a metal, as many ruthenates and molybdates are."]}, "run_times": {"this_property": ["HSE06 single point with band energies (32 atoms, 20 k-points, bands at 8 k-points, spin-polarised): 2.0 min on 16 vCPUs (Intel Xeon)."]}}